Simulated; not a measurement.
{"formula": "Sc2MnCo5B2", "space_group": "P4/mbm", "property": "plasma frequency and Fermi velocity", "method": {"name": "r²SCAN", "program": "The DFT code and BoltzTraP2 26.3.1", "known_error": "In our tests on 28 metals, its plasma frequencies missed the measured ones by 13% in the median and were mostly too high, most of all in the magnets Fe and FeSn, at 1.7 and 2.6 times the measured."}, "notes": ["BoltzTraP2 interpolated the bands from 697 irreducible k-points. The sums over the Fermi surface are at 300 K, without spin–orbit coupling. The plasma frequency is Drude's, unscreened. All electrons are taken to have one mean free path λ, which isn't calculated. Correlations that make electrons heavier are left out.", "These are the figures of the magnetic order that is given, and can change much with that order.", "The remaining notes are on the crystal's structure and ground state.", "r²SCAN puts the magnetic metals Cr, Fe and Co too low in energy beside many of their compounds, so one that has been made can seem unstable, most of all where that element is among its competing phases.", "r²SCAN can give a metal moments that are too large, or that the real one lacks, and can choose the wrong order."], "caution": "The crystal's structure or ground state is in some doubt; see the notes after the results.", "values": {"plasma_frequency_eV": 2.62, "rms_fermi_velocity_1e5_m_per_s": 3.11, "resistivity_times_mean_free_path_1e-16_ohm_m2": 24.9, "lowest_plasma_frequency_eV": 1.54, "highest_plasma_frequency_eV": 3.98, "resistivity_times_mean_free_path_along_best_axis_1e-16_ohm_m2": 11.6, "resistivity_times_mean_free_path_along_worst_axis_1e-16_ohm_m2": 58.3}, "structure": {"cell": {"a": 8.73, "c": 2.945}, "sites": [["Sc", "4g", 0.1761, 0.6761, 0], ["Mn", "2a", 0, 0, 0], ["Co", "2c", 0, 0.5, 0.5], ["Co", "8j", 0.0684, 0.2227, 0.5], ["B", "4g", 0.3796, 0.8796, 0]], "relaxed_in": "r²SCAN", "starting_structure": "a guess, made by putting other elements into another crystal's structure, and relaxing or resizing it with learned potentials"}, "ground_state": {"method": "r²SCAN", "program": "dft", "energy_above_hull_meV_per_atom": 11, "magnetic_order": "antiferromagnetic", "kind_of_order_is_decided_in_this_method": false}, "notes_on_the_results": {"notes": ["The plasma frequency is 1.54 eV in the ab plane and 3.98 along c, with a root mean square of 2.62. On their own k-mesh, these sums have 0.30 states per eV and atom at the Fermi level.", "The resistivity times λ is 58.3 × 10⁻¹⁶ Ω m² in the ab plane and 11.6 along c, with a harmonic mean of 24.9.", "The remaining notes are on the crystal's structure and ground state.", "The magnetic order is undecided, since the lowest states are too close to rank with confidence.", "In its magnetic order, a distortion strains the crystal by up to 0.2%, which is averaged out in the structure that is given."]}, "run_times": {"this_property": ["r²SCAN single point with band energies, 6 runs (20 atoms, 384 k-points, spin-polarised): from 36 s (bands at 100 k-points) to 2.2 min (bands at 320 k-points) on 16 vCPUs, summing to 9.0 min.", "BoltzTraP2, band interpolation and Boltzmann transport, 3 runs (20 atoms): from 4 s (14 bands, 100 irreducible k-points) to 7 s (16 bands, 697 irreducible k-points) on 4 vCPUs (AMD EPYC), summing to 16 s.", "Together these used 2.4 vCPU-hours."]}}